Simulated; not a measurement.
{"stack_from_the_bottom_up": "Mo(110) | 3 atomic planes of Ta-terminated rock-salt TaN(111) | Ru(0001)", "subject": "The electrical resistance and the adhesion of a thin crystalline layer between two conductors, as at the floor of a via in a chip's wiring.", "series": ["Mo(110) | 3 atomic planes of Ta-terminated rock-salt TaN(111) | another conductor (what changes is that conductor, and with it the match of the lattices)", "Ru(0001) | 3 atomic planes of Ta-terminated rock-salt TaN(111) | another conductor (what changes is that conductor, and with it the match of the lattices)"], "method": {"structure": "Plane-wave PAW r²SCAN in our DFT code, at 0 K, with a smooth cutoff centred on 510 eV and no spin–orbit coupling. The slab has 137 atoms and 73 Å², with vacuum beyond it and a dipole correction. Its crystals share one plane lattice, at which each bulk was relaxed along the normal. Each lead's outer planes keep that bulk's spacing, and the upper ones move as one block. The rest was relaxed with 12 k-points in the plane and 0.2 eV of Gaussian smearing, without spin.", "search": "The learned potentials PET-MAD-XS and PET-MAD proposed forms, in 450 relaxations and short anneals. Those varied each crystal's translation and twin, and the number of each lead's atoms at its face (by whole formula units), which come from or go to its bulk. 2 of 2 independent searches ended within 0.01 J/m² of PET-MAD's lowest. r²SCAN relaxed 3 forms, and the lowest that kept both leads' crystals whole is given. The faces, their terminations and orientation, and the repeat were chosen, and not searched. The interfaces were kept sharp, so mixing and reaction weren't tried. A separate search, which let N move, follows the structure.", "resistance": "Landauer transmission at zero bias between two semi-infinite perfect crystals, from plane-wave PAW DFT in our DFT code, in r²SCAN, PBEsol and LAK (the meta-GGA of Lebeda, Aschebrock and Kümmel), all on one structure. The junction's potential comes from a slab of 259 atoms, with about 15 Å or more of each crystal, k-points that span 38 Å or more, a Gaussian smearing of 0.1 eV and no search for lower electronic states. Each crystal's potential comes from a bulk run of its own. The plane waves fade out smoothly around 510 eV in r²SCAN, 480 eV in PBEsol and 570 eV in LAK. The conductance per area, G, is averaged over the electrons' energies at 300 K, with the atoms at rest, and is summed over 74 inequivalent k-points in r²SCAN, on a fixed mesh of 18×8. With G₁ and G₂ the perfect crystals' ballistic conductances, the specific resistance is 1/G − (1/G₁ + 1/G₂)/2, a formula that takes the arriving electrons' directions to be randomised. 1 fΩ m² is 10⁻¹⁵ Ω m².", "adhesion": "The work of adhesion parts two materials. A bare lead is left with a perfect, pure face, for which any atoms come from or go to its bulk, and a film stays on its other side. Each half keeps the stack's plane lattice, and was shaken and relaxed by r²SCAN, with no search for reconstructions. The energies are single points with 24 k-points and 0.15 eV of smearing, extrapolated to none, each with a search for lower electronic states, which tries other magnetic orders in r²SCAN only. PBEsol and RPBE use r²SCAN's structures, scaled evenly to their own mean volume of the two leads."}, "checks_and_errors": {"resistance": "This method missed its lab check. On sharp joins of 27 pairs of elemental metals, the main method differed from the resistances measured in cold, mostly sputtered multilayers by a factor of 1.8 on average, with 16 too high, and several off by over threefold. A magnet counted by a quarter of the sum of its two spins' resistances. Without the 4 pairs that mix most in those samples the mean factor was 1.6. Where two pairs' measurements differ by over 75%, it ordered them rightly 83% of the time. Through a layer of h-BN it was many orders of magnitude under the one measurement, whose transferred sheet may not have been in clean contact. We found no usable measurement for a conducting liner, a residue or a compound's join. As a second code, SIESTA with TBtrans repeated 88 of our smaller junctions in PBEsol, on the same structures and by the same formula. Of those, 53 had a liner or residue, and 81 were drawn at random. It gave no result on 2 more. It hadn't finished 2 more. Our DFT code's whole resistance differed from SIESTA's by a median 1.9%, and by at most 17%.", "adhesion": "Works of adhesion missed our lab check, on 12 similar pairs, nearly all with Cu. Clean cells at 0 K differed from the measurements, most of which were made hot, by 99% of their size on average (10 too high).", "our_tests_of_these_stacks": "In 12 stacks, longer leads with refined k-points moved the resistance by under 4%, but by 9% through graphene. In eight, denser k-points moved the work by under 1%. Relaxing 4 Å more of each lead moved the work by up to 3%, and the resistance by up to 4% in six joins and by 5, 9 and 21% through three crystalline films. In 11 such stacks drawn at random, a search of twice the effort from another seed found a form over 0.01 J/m² lower once, by 0.08 J/m². The match matters more: Mo(001) | TiN(001) | Mo(001) had about three times the resistance and twice the adhesion with Mo[100] along TiN[110], atom for atom, as with their cube axes aligned, at 8:9 cells.", "limits": "The film has no vacancies or grain boundaries, and its atoms are at rest, so it lacks a real film's own resistivity, and its resistance needn't rise with its thickness. A real liner is often amorphous, off its formula or oxidised. A small repeat has no widely spaced misfit dislocations, and fixes the crystals' orientation and strain. The given work keeps TaN's Ta face ideal, both in the stack and bare, though the bare face is only a local minimum. "}, "layers_in_r²SCAN": {"lower Mo": {"crystal": "bcc", "surface_cells": 10, "principal_strains_in_the_plane_percent": [2.5, 1.4], "strain_along_the_normal_percent": -1.7}, "TaN": {"crystal": "rock salt", "surface_cells": 9, "principal_strains_in_the_plane_percent": [-1.1, -2.1], "height_from_its_lowest_atom_to_its_highest_A": 2.66, "mean_and_largest_distance_of_an_atom_from_its_crystal's_site_A": [0.09, 0.19], "least_angle_between_its_closest_rows_of_metal_atoms_and_those_of_the_crystal_below_deg": 0}, "upper Ru": {"crystal": "hcp", "surface_cells": 12, "principal_strains_in_the_plane_percent": [-1.5, -2.5], "strain_along_the_normal_percent": 1.1, "least_angle_between_its_closest_rows_of_metal_atoms_and_those_of_the_crystal_below_deg": 29}, "atoms_added_to_the_lower_and_the_upper_lead's_perfect_face": [0, 0]}, "resistance": {"by_method": {"r²SCAN": {"specific_resistance_fOhm_m2": 1.68, "conductance_per_fOhm_m2": 0.4133, "perfect_crystal's_ballistic_conductance_per_fOhm_m2": {"lower Mo": 1.11, "upper Ru": 1.72}, "percent_of_channels_reflected": {"lower Mo": 62.9, "upper Ru": 76.0}, "percent_that_must_reflect_for_want_of_a_channel_at_the_same_wavevector_of_this_cell": {"lower Mo": 1.0, "upper Ru": 36.0}, "change_in_the_resistance_on_every_other_k_point_percent": -1.1}, "PBEsol": {"specific_resistance_fOhm_m2": 1.62, "conductance_per_fOhm_m2": 0.4273, "perfect_crystal's_ballistic_conductance_per_fOhm_m2": {"lower Mo": 1.16, "upper Ru": 1.71}, "percent_of_channels_reflected": {"lower Mo": 63.0, "upper Ru": 75.0}, "percent_that_must_reflect_for_want_of_a_channel_at_the_same_wavevector_of_this_cell": {"lower Mo": 1.0, "upper Ru": 33.0}, "change_in_the_resistance_on_every_other_k_point_percent": -1.0}, "LAK": {"specific_resistance_fOhm_m2": 1.75, "conductance_per_fOhm_m2": 0.3988, "perfect_crystal's_ballistic_conductance_per_fOhm_m2": {"lower Mo": 1.06, "upper Ru": 1.73}, "percent_of_channels_reflected": {"lower Mo": 62.5, "upper Ru": 77.0}, "percent_that_must_reflect_for_want_of_a_channel_at_the_same_wavevector_of_this_cell": {"lower Mo": 0.0, "upper Ru": 39.0}, "change_in_the_resistance_on_every_other_k_point_percent": -0.8}}, "range_across_methods_as_percent_of_their_mean": 8.0, "what_it_adds_to_a_via_of_10_by_10_nm_in_r²SCAN_ohm": 16.8}, "adhesion": {"lower Mo | TaN": {"work_of_adhesion_J_m2": {"r²SCAN": 5.89, "PBEsol": 6.02, "RPBE": 5.15}, "work_functions_of_the_parted_faces_in_r²SCAN_eV": {"lower half": 4.44, "upper half": 5.08}}, "TaN | upper Ru": {"work_of_adhesion_J_m2": {"r²SCAN": 5.81, "PBEsol": 5.97, "RPBE": 5.01}, "work_functions_of_the_parted_faces_in_r²SCAN_eV": {"lower half": 5.01, "upper half": 5.04}}}, "with_copper_for_comparison": {"Cu(111) | 3 atomic planes of Ta-terminated rock-salt TaN(111) | Cu(111)": {"specific_resistance_fOhm_m2": {"r²SCAN": 0.995, "PBEsol": 1.0, "LAK": 0.983}, "work_of_adhesion_J_m2": {"r²SCAN": 4.01, "PBEsol": 4.2, "RPBE": 3.21}, "notes": ["These values are for the TaN's ideal Ta face. The lowest form that we found with N moved out from beneath such a face (1 N at the lower face, where each plane has 9 sites) is 0.08 J/m² higher in r²SCAN (2% of that interface's work)."]}}, "bonds_and_charges_in_r²SCAN": {"lower Mo | TaN": {"spacing_of_the_two_first_layers_A": 2.31, "their_ranges_of_heights_A": [0.1, 0.03], "pairs_of_the_two_materials": {"Mo-N": {"shortest_A": 3.63}, "Mo-Ta": {"shortest_A": 2.72, "within_3.48_A": {"per_nm2": 41.1, "mean_A": 2.95}}}, "atoms_at_the_interface": {"lower Mo": {"Mo": {"atoms": 10, "mean_bader_charge_e": -0.14}}, "TaN": {"Ta": {"atoms": 9, "mean_bader_charge_e": 1.07}}}}, "TaN | upper Ru": {"spacing_of_the_two_first_layers_A": 2.24, "their_ranges_of_heights_A": [0.05, 0.05], "pairs_of_the_two_materials": {"N-Ru": {"shortest_A": 3.61}, "Ta-Ru": {"shortest_A": 2.45, "within_3.48_A": {"per_nm2": 49.3, "mean_A": 2.91}}}, "atoms_at_the_interface": {"TaN": {"Ta": {"atoms": 9, "mean_bader_charge_e": 1.38}}, "upper Ru": {"Ru": {"atoms": 12, "mean_bader_charge_e": -0.35}}}}, "the leads' deeper relaxed planes": {"lower Mo": {"Mo": {"atoms": 20, "mean_bader_charge_e": 0.01}}, "upper Ru": {"Ru": {"atoms": 24, "mean_bader_charge_e": 0.0}}}, "net_bader_charge_e_per_nm2": {"lower Mo": -2.0, "TaN": 7.7, "upper Ru": -5.7}}, "notes": ["These values are for the TaN's ideal Ta face. The lowest form that we found with N moved out from beneath such a face (1 N at the lower face, where each plane has 9 sites) is 0.04 J/m² higher in r²SCAN (0.7% of that interface's work)."], "structure": {"about": "The relaxed slab. Its first 20 atoms and its next 24 are perfect crystal, which the lower and the upper lead continue.", "cell_A": [[5.3128, 0.0, 0.0], [-2.5377, 13.7332, 0.0], [0.0, 0.0, 38.0]], "atoms_A": [["Mo", -2.03, 10.987, 8.69], ["Mo", 0.373, 12.36, 8.69], ["Mo", 0.0, 0.0, 8.69], ["Mo", 2.403, 1.373, 8.69], ["Mo", -0.508, 2.747, 8.69], ["Mo", 1.895, 4.12, 8.69], ["Mo", -1.015, 5.493, 8.69], ["Mo", 1.388, 6.867, 8.69], ["Mo", -1.523, 8.24, 8.69], ["Mo", 0.88, 9.613, 8.69], ["Mo", -0.575, 10.3, 6.5], ["Mo", 1.828, 11.673, 6.5], ["Mo", -1.083, 13.047, 6.5], ["Mo", 3.858, 0.687, 6.5], ["Mo", 0.948, 2.06, 6.5], ["Mo", 3.35, 3.433, 6.5], ["Mo", 0.44, 4.807, 6.5], ["Mo", 2.843, 6.18, 6.5], ["Mo", -0.068, 7.553, 6.5], ["Mo", 2.335, 8.927, 6.5], ["Ru", 0.539, 0.853, 28.907], ["Ru", 3.195, 0.853, 28.907], ["Ru", 1.887, 3.142, 28.907], ["Ru", 4.543, 3.142, 28.907], ["Ru", 3.235, 5.431, 28.907], ["Ru", 0.578, 5.431, 28.907], ["Ru", -0.73, 7.72, 28.907], ["Ru", 1.926, 7.72, 28.907], ["Ru", 0.618, 10.009, 28.907], ["Ru", 3.274, 10.009, 28.907], ["Ru", 1.966, 12.297, 28.907], ["Ru", -0.691, 12.297, 28.907], ["Ru", 4.52, 0.092, 31.062], ["Ru", 1.864, 0.092, 31.062], ["Ru", 0.556, 2.381, 31.062], ["Ru", 3.212, 2.381, 31.062], ["Ru", 1.904, 4.67, 31.062], ["Ru", -0.753, 4.67, 31.062], ["Ru", 3.252, 6.959, 31.062], ["Ru", 0.595, 6.959, 31.062], ["Ru", -0.713, 9.248, 31.062], ["Ru", 1.943, 9.248, 31.062], ["Ru", 0.635, 11.537, 31.062], ["Ru", -2.022, 11.537, 31.062], ["Mo", -1.057, 13.044, 15.25], ["Mo", 3.778, 0.696, 15.213], ["Mo", 0.805, 2.052, 15.222], ["Mo", 3.197, 3.404, 15.269], ["Mo", 0.338, 4.771, 15.306], ["Mo", 2.819, 6.156, 15.312], ["Mo", -0.006, 7.546, 15.307], ["Mo", 2.462, 8.921, 15.279], ["Mo", -0.427, 10.289, 15.244], ["Mo", 1.942, 11.66, 15.225], ["Mo", 0.393, 12.347, 13.045], ["Mo", -0.002, -0.007, 13.036], ["Mo", 2.376, 1.372, 13.055], ["Mo", 4.767, 2.757, 13.068], ["Mo", 1.86, 4.126, 13.088], ["Mo", 4.28, 5.488, 13.106], ["Mo", 1.393, 6.85, 13.106], ["Mo", -1.495, 8.213, 13.098], ["Mo", 0.918, 9.583, 13.083], ["Mo", -1.995, 10.966, 13.068], ["Mo", 1.837, 11.658, 10.883], ["Mo", -1.08, 13.041, 10.882], ["Mo", 3.851, 0.691, 10.879], ["Mo", 0.932, 2.07, 10.88], ["Mo", 3.331, 3.441, 10.89], ["Mo", 0.426, 4.81, 10.896], ["Mo", 2.839, 6.179, 10.898], ["Mo", -0.06, 7.546, 10.897], ["Mo", 2.348, 8.915, 10.893], ["Mo", -0.561, 10.285, 10.886], ["Ta", -1.252, 11.472, 17.582], ["Ta", 1.357, 9.925, 17.557], ["Ta", -1.269, 8.41, 17.565], ["Ta", 1.446, 6.904, 17.569], ["Ta", 4.188, 5.416, 17.576], ["Ta", 1.611, 3.933, 17.578], ["Ta", 4.293, 2.413, 17.568], ["Ta", 1.585, 0.861, 17.585], ["Ta", 1.563, 13.037, 17.583], ["N", 3.2, 9.993, 18.895], ["N", 0.547, 8.46, 18.901], ["N", 3.228, 6.922, 18.837], ["N", 0.616, 5.421, 18.969], ["N", 3.306, 3.897, 18.948], ["N", 0.668, 2.397, 18.844], ["N", 3.286, 0.896, 18.945], ["N", -1.981, 13.096, 18.884], ["N", 0.582, 11.542, 18.751], ["Ta", 2.332, 11.572, 20.175], ["Ta", -0.267, 10.076, 20.18], ["Ta", 2.37, 8.452, 20.182], ["Ta", -0.344, 6.985, 20.205], ["Ta", 2.419, 5.477, 20.219], ["Ta", -0.243, 3.863, 20.207], ["Ta", 2.325, 2.397, 20.204], ["Ta", 5.042, 0.905, 20.191], ["Ta", -0.212, 13.035, 20.168], ["Ru", 4.453, 0.006, 22.416], ["Ru", 1.836, 0.205, 22.41], ["Ru", 0.57, 2.388, 22.455], ["Ru", 3.344, 2.37, 22.452], ["Ru", 1.833, 4.577, 22.424], ["Ru", -0.782, 4.777, 22.433], ["Ru", 3.252, 6.968, 22.448], ["Ru", 0.716, 6.948, 22.429], ["Ru", -0.786, 9.158, 22.42], ["Ru", 1.906, 9.364, 22.419], ["Ru", 0.628, 11.547, 22.425], ["Ru", -1.909, 11.521, 22.412], ["Ru", 0.511, 0.843, 24.622], ["Ru", 3.196, 0.849, 24.601], ["Ru", 1.907, 3.123, 24.629], ["Ru", 4.556, 3.171, 24.629], ["Ru", 3.209, 5.429, 24.627], ["Ru", 0.579, 5.434, 24.608], ["Ru", -0.714, 7.701, 24.625], ["Ru", 1.938, 7.749, 24.623], ["Ru", 0.587, 10.006, 24.618], ["Ru", 3.271, 10.011, 24.597], ["Ru", 1.979, 12.276, 24.618], ["Ru", -0.684, 12.322, 24.614], ["Ru", 4.514, 0.085, 26.76], ["Ru", 1.861, 0.095, 26.762], ["Ru", 0.555, 2.379, 26.749], ["Ru", 3.219, 2.379, 26.765], ["Ru", 1.899, 4.665, 26.765], ["Ru", -0.755, 4.675, 26.767], ["Ru", 3.25, 6.961, 26.751], ["Ru", 0.601, 6.96, 26.764], ["Ru", -0.72, 9.244, 26.761], ["Ru", 1.939, 9.254, 26.763], ["Ru", 0.632, 11.538, 26.745], ["Ru", -2.018, 11.536, 26.763]]}, "forms_with_N_moved_into_an_interface": {"method": "A separate search moved N from the plane just beneath either Ta face into the interface, and left vacancies. An N counts as moved if it ends beyond the outer Ta plane's mean height. In 225 relaxations, the learned potentials PET-MAD-XS and PET-MAD varied how many moved, their places and the crystals' translation. r²SCAN relaxed their lowest form for 2 counts of moved N. The share between the two faces is the potentials' choice, and an energy covers both. N wasn't taken from deeper planes or dissolved in a neighbour, so a lower form may well exist, and no barrier was calculated. The single points, transmissions and partings are made as for the given form, and the last two only where this one is lower.", "r²SCAN_energy_over_the_lowest_ideal_form_on_the_relaxations'_k_points_J_m2": {"1 N at the lower face and 0 at the upper": 0.04, "2 N at the lower face and 0 at the upper": 0.19}, "the_lowest": {"form": "At lower Mo | TaN, 1 N, for a plane's 9, lies 1.1 Å beyond the mean height of the TaN's outer Ta plane, and 2.1 Å from the nearest atom (Mo) of the other material.", "single_point_energy_over_the_given_form_J_m2": {"r²SCAN": 0.04, "PBEsol": 0.01, "RPBE": 0.02}}}, "run_times": ["r²SCAN relaxation of a bulk crystal, in our DFT code, 3 runs (1 to 2 atoms): 5 to 8 s each on 8 vCPUs (AMD EPYC).", "r²SCAN relaxation of the bulk crystals on their common plane lattice, in our DFT code (2 atoms): 101 s on 16 vCPUs (Intel Xeon 6975P-C).", "search for the stack's forms with the learned potentials PET-MAD-XS and PET-MAD, 2 runs (137 atoms): 554 to 979 s each on 16 vCPUs (Intel Xeon).", "r²SCAN relaxation of the stack, in our DFT code, 2 runs (137 atoms): 791 to 1,314 s each on 16 vCPUs (Intel Xeon, Intel Xeon 6975P-C).", "r²SCAN relaxation of the stack, in our DFT code, in which at least one calculation stopped for want of memory (137 atoms): 973 s on 16 vCPUs (AMD EPYC).", "r²SCAN relaxation of the stack, in our DFT code (137 atoms): 815 s on 32 vCPUs (Intel Xeon).", "r²SCAN single point, in our DFT code, 4 runs (77 to 137 atoms): 60 to 114 s each on one H100.", "r²SCAN relaxation of one of the parted halves, in our DFT code, 4 runs (50 to 87 atoms): 137 to 432 s each on 16 vCPUs (AMD EPYC, Intel Xeon, Intel Xeon 6975P-C).", "r²SCAN single point, in our DFT code, 2 runs (50 to 60 atoms): 1,419 to 3,180 s each on 16 vCPUs (Intel Xeon).", "PBEsol relaxation of a bulk crystal, in our DFT code, 2 runs (1 to 2 atoms): 5 to 10 s each on 8 vCPUs (AMD EPYC).", "PBEsol single point, in our DFT code, 2 runs (50 to 60 atoms): 595 to 1,075 s each on 16 vCPUs (Intel Xeon).", "RPBE relaxation of a bulk crystal, in our DFT code, 2 runs (1 to 2 atoms): 5 to 10 s each on 8 vCPUs (AMD EPYC).", "RPBE single point, in our DFT code, 2 runs (50 to 60 atoms): 293 to 787 s each on 16 vCPUs (AMD EPYC, Intel Xeon).", "r²SCAN single point, in our DFT code, in which at least one calculation stopped for want of memory, 2 runs: 993 to 1,163 s each on 16 vCPUs (AMD EPYC 9755, Intel Xeon).", "PBEsol single point, in our DFT code, in which at least one calculation stopped for want of memory, 2 runs: 154 to 299 s each on 16 vCPUs (AMD EPYC, Intel Xeon).", "PBEsol single point, in our DFT code, 4 runs (77 to 137 atoms): 32 to 61 s each on one H100.", "RPBE single point, in our DFT code, in which at least one calculation stopped for want of memory, 2 runs: 205 to 269 s each on 16 vCPUs (AMD EPYC).", "RPBE single point, in our DFT code, 4 runs (77 to 137 atoms): 34 to 67 s each on one H100.", "r²SCAN transmission in our DFT code (259 atoms): 214 s on one H100.", "PBEsol transmission in our DFT code (259 atoms): 170 s on one H100.", "LAK transmission in our DFT code (259 atoms): 244 s on one H100.", "search for forms with N moved into an interface with the learned potentials PET-MAD-XS and PET-MAD (137 atoms): 305 s on 16 vCPUs (Intel Xeon).", "r²SCAN relaxation of the stack, in our DFT code, 2 runs (137 atoms): 33 to 46 s each on one H100."]}